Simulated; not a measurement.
{"material": "LaZn₄ on SiGe(001)", "family": "metallic compounds on silicon and germanium", "design": {"semiconductor": "SiGe", "face": "(001)", "contact": "LaZn4"}, "name": "LaZn₄ on SiGe(001)", "semiconductor": "SiGe", "semiconductor_face": "(001)", "contact": "LaZn4", "contact_structure": "relaxed from COD 2018489", "contact_space_group": "Cmcm", "spin": "none, so any magnetic order is left out", "terminating_element": null, "segregated_element": null, "method": "Periodic cells of alternating semiconductor and contact, each with two interfaces and its own orientation of the contact, which takes the strain. The learned potential PET-MAD chose each cell's endings and arrangement. Our DFT code then relaxed all but the semiconductor's middle in r²SCAN (PAW, 480 eV). A barrier joins r²SCAN's Fermi level to the bulk's HSE06 band edges through the electrostatic potential in that middle, with spin–orbit coupling in the valence edge. It and the interface energy are means of the cell's two interfaces. The interface energy is against the bulk semiconductor and the strained contact, whose strain energy is the learned potential's, at the chemical potentials given, which are in the middle of any range that is left free, and against the pure element for any added atoms. That with no reservoir has each cell at the potentials that favour it least, of those that the two crystals allow. A relaxation has settled once its forces are under 0.12 eV/Å and the next step promises under 0.03 eV, or once they are under 0.35 eV/Å and two steps have gained under 0.03 eV.", "check_against_measurements": {"summary": "This method failed its comparison with measurements on such contacts. Against published barriers of 12 compound contacts on Si and Ge, half of them sputtered nitrides and most with one reading, it was 0.30 eV off (root mean square). The difference between two contacts was 0.36 eV off, which is worse than the 0.26 eV of predicting none, and had the right sign in only 7 of 18 pairs that differ by 0.2 eV or more. Three of the nitrides, including the worst miss, had an amorphous layer at the interface, which the calculation lacks, but it fails without them too. SiGe and interface energies are unchecked. So these values are this method's, and aren't known to be a real contact's.", "properties": {}}, "notes": ["every interface is clean and at 0 K; the search lets the outer 3 to 4 Å of each crystal mix, which for a reactive metal can take up most or all of the contact, as that may be only 11 Å thick", "the search is short and can miss the lowest arrangement, and the barriers have no image lowering or band bending", "the k-mesh is shifted to leave out the zone's centre, so states at a band's very edge aren't sampled; a negative barrier means that the Fermi level lies in the band, and its size is rough", "VASP supplied the band edges' small steps from the k-mesh to the true extrema, and the spin–orbit shift", "SiGe is an ordered crystal, which stands for the alloy with equal parts"], "caution": "Some of these results are doubtful; see the notes after them.", "electron_barrier_eV": 0.47, "hole_barrier_eV": 0.56, "hse06_band_gap_eV": 1.03, "interface_energy_J_per_m2": 0.32, "interface_energy_with_no_reservoir_J_per_m2": 0.81, "values_are": "means over the cells", "cells_without_a_result": 0, "barrier_standard_error_eV": 0.08, "barrier_standard_error_is": "from the 0.14 eV by which such a contact's cells usually scatter", "chemical_potentials_against_the_elements_eV": {"Si": 0.01, "Ge": 0.01, "La": -0.96, "Zn": -0.23}, "cells": [{"contact_face": "(010)", "contact_strains_percent": [2.8, -1.3], "area_angstrom2": 76.9, "formula": "Ge45La18Si44Zn48", "electron_barrier_eV": 0.44, "hole_barrier_eV": 0.59, "interface_energy_J_per_m2": 0.19, "k_mesh": [4, 4, 1], "largest_force_eV_per_angstrom": 0.048, "relaxation_settled": true, "thickest_mixed_layer_angstrom": 2.5, "contact_atoms": 66, "contact_atoms_over_3.6_angstrom_from_the_semiconductors": 48, "structure_from_the_learned_potential": {"lattice_angstrom": [[3.921, 7.841, 0.0], [-7.841, 3.921, 0.0], [2.745, 1.04, 41.759]], "species": ["Zn", "Zn", "Zn", "Zn", "Zn", "Zn", "Zn", "Zn", "Zn", "Zn", "Zn", "Zn", "La", "La", "La", "La", "Ge", "Si", "Si", "Ge", "Si", "Ge", "Si", "Ge", "Ge", "La", "Si", "Si", "Si", "Si", "Si", "Ge", "Ge", "Ge", "Ge", "Ge", "Si", "Si", "Si", "Si", "Si", "Ge", "Ge", "Ge", "Ge", "Ge", "Si", "Si", "Si", "Si", "Si", "Ge", "Ge", "Ge", "Ge", "Ge", "Si", "Si", "Si", "Si", "Si", "Ge", "Ge", "Ge", "Ge", "Ge", "Si", "Si", "Si", "Si", "Si", "Ge", "Ge", "Ge", "Ge", "Ge", "Si", "Si", "Si", "Si", "Si", "Ge", "Ge", "Ge", "Ge", "Ge", "Si", "Si", "Si", "Si", "Si", "Ge", "Ge", "Ge", "Ge", "Ge", "Si", "La", "Si", "Si", "Si", "Si", "Ge", "Ge", "Ge", "Ge", "Ge", "La", "La", "La", "La", "Zn", "Zn", "Zn", "Zn", "Zn", "Zn", "Zn", "Zn", "Zn", "Zn", "Zn", "Zn", "Zn", "Zn", "Zn", "Zn", "La", "La", "La", "La", "Zn", "Zn", "Zn", "Zn", "Zn", "Zn", "Zn", "Zn", "Zn", "Zn", "Zn", "Zn", "Zn", "Zn", "Zn", "Zn", "La", "La", "La", "La", "Zn", "Zn", "Zn", "Zn"], "cartesian_positions_angstrom": [[-6.112, 3.903, -15.89], [-1.225, 8.707, -15.841], [2.45, 6.834, -15.824], [-4.265, 7.659, -15.848], [-3.243, 4.756, -15.796], [-0.224, 5.817, -15.764], [-2.27, 1.824, -15.74], [0.732, 2.816, -15.759], [-3.321, 9.754, -14.842], [-1.241, 3.822, -14.526], [-5.163, 5.766, -14.514], [0.636, 7.762, -14.381], [-2.236, 6.778, -13.386], [-4.296, 2.814, -13.341], [-0.258, 0.815, -13.217], [1.655, 4.782, -13.288], [-3.284, 9.568, -12.424], [-1.081, 3.867, -12.087], [0.522, 7.962, -11.987], [-5.12, 5.675, -11.988], [-3.128, 4.545, -11.0], [0.046, 5.889, -10.696], [-3.909, 10.727, -10.389], [-3.862, 2.132, -10.356], [-0.218, 1.578, -10.347], [-3.87, 7.676, -10.073], [-5.978, 5.813, -9.192], [1.965, 5.986, -9.186], [-1.86, 5.646, -9.208], [-1.98, 9.982, -9.07], [-2.034, 1.888, -8.867], [1.923, 3.931, -7.732], [-1.948, 7.83, -7.716], [-5.851, 4.001, -7.592], [1.917, 7.77, -7.564], [-1.899, 3.883, -7.58], [-0.045, 7.827, -6.235], [-3.89, 3.942, -6.23], [-3.937, 7.833, -6.303], [-0.0, -0.006, -6.235], [0.045, 3.93, -6.233], [-3.921, 1.96, -4.852], [-3.921, 5.881, -4.852], [-3.921, 9.802, -4.852], [0.0, 1.96, -4.852], [0.0, 5.881, -4.852], [1.96, 5.881, -3.465], [-1.96, 1.96, -3.465], [-1.96, 5.881, -3.465], [-1.96, 9.802, -3.465], [-5.881, 5.881, -3.465], [1.96, 7.841, -2.079], [-1.96, 3.921, -2.079], [-1.96, 7.841, -2.079], [-5.881, 3.921, -2.079], [1.96, 3.921, -2.079], [-3.921, 7.841, -0.693], [0.0, 0.0, -0.693], [0.0, 3.921, -0.693], [0.0, 7.841, -0.693], [-3.921, 3.921, -0.693], [-3.921, 9.802, 0.693], [0.0, 1.96, 0.693], [0.0, 5.881, 0.693], [-3.921, 1.96, 0.693], [-3.921, 5.881, 0.693], [-1.96, 5.881, 2.079], [-1.96, 9.802, 2.079], [-5.881, 5.881, 2.079], [1.96, 5.881, 2.079], [-1.96, 1.96, 2.079], [-1.96, 7.841, 3.465], [-5.881, 3.921, 3.465], [1.96, 3.921, 3.465], [1.96, 7.841, 3.465], [-1.96, 3.921, 3.465], [0.0, 3.921, 4.852], [0.0, 7.841, 4.852], [-3.921, 3.921, 4.852], [-3.921, 7.841, 4.852], [0.0, 0.0, 4.852], [0.005, 5.88, 6.3], [-3.943, 1.949, 6.208], [-3.92, 5.897, 6.25], [-4.019, 9.79, 6.249], [0.081, 1.961, 6.215], [-1.913, 1.901, 7.487], [-2.038, 9.815, 7.543], [-1.983, 5.9, 7.667], [-5.834, 5.914, 7.688], [1.934, 5.856, 7.816], [-1.881, 3.758, 8.918], [-5.956, 3.888, 8.941], [-1.94, 8.011, 9.072], [2.022, 7.984, 9.112], [-5.781, 7.683, 9.341], [-3.941, 3.346, 10.05], [-0.171, 5.722, 10.258], [0.08, 8.8, 10.481], [0.084, 0.217, 10.522], [-3.721, 7.841, 10.686], [0.537, 2.58, 11.184], [-3.442, 5.234, 11.405], [-3.386, 9.91, 12.032], [-1.329, 3.738, 12.403], [0.407, 7.647, 12.604], [-5.524, 5.789, 12.793], [-4.351, 2.832, 13.345], [-0.579, 0.852, 13.589], [1.488, 4.828, 13.625], [-2.468, 6.842, 13.674], [-3.474, 9.796, 14.538], [-1.433, 3.886, 14.816], [0.43, 7.876, 15.068], [-5.393, 5.886, 15.205], [-1.658, 8.919, 16.075], [-6.411, 3.709, 16.067], [2.515, 6.737, 16.074], [-3.363, 4.734, 16.095], [-4.312, 8.013, 16.114], [-2.426, 2.036, 16.158], [-0.473, 5.768, 16.127], [0.369, 2.917, 16.187], [-2.446, 6.808, 17.304], [-0.494, 0.878, 17.34], [1.489, 4.835, 17.366], [-4.437, 2.884, 17.397], [-5.381, 5.839, 18.488], [0.475, 7.809, 18.484], [-3.442, 9.775, 18.716], [-1.48, 3.891, 18.645], [-2.451, 6.824, 19.758], [-0.497, 0.951, 19.782], [1.462, 4.856, 19.789], [-4.419, 2.907, 19.821], [-6.361, 3.927, 21.042], [-0.464, 5.882, 21.029], [-4.437, 7.766, 21.034], [-2.48, 1.886, 21.033], [-3.47, 4.887, 21.031], [2.387, 6.84, 21.037], [0.521, 2.896, 21.037], [-1.436, 8.761, 21.037], [-1.478, 3.89, 22.233], [-3.439, 9.768, 22.248], [-5.395, 5.845, 22.326], [0.478, 7.809, 22.345], [-4.432, 2.909, 23.554], [1.482, 4.861, 23.543], [-2.45, 6.823, 23.436], [-0.508, 0.958, 23.439], [-1.44, 3.86, 24.664], [-3.439, 9.743, 24.69], [-5.406, 5.849, 24.749], [0.508, 7.764, 24.763]]}, "structure_relaxed_in_r2scan": {"lattice_angstrom": [[3.921, 7.841, 0.0], [-7.841, 3.921, 0.0], [2.758, 1.06, 42.104]], "species": ["Zn", "Zn", "Zn", "Zn", "Zn", "Zn", "Zn", "Zn", "Zn", "Zn", "Zn", "Zn", "La", "La", "La", "La", "Ge", "Si", "Si", "Ge", "Si", "Ge", "Si", "Ge", "Ge", "La", "Si", "Si", "Si", "Si", "Si", "Ge", "Ge", "Ge", "Ge", "Ge", "Si", "Si", "Si", "Si", "Si", "Ge", "Ge", "Ge", "Ge", "Ge", "Si", "Si", "Si", "Si", "Si", "Ge", "Ge", "Ge", "Ge", "Ge", "Si", "Si", "Si", "Si", "Si", "Ge", "Ge", "Ge", "Ge", "Ge", "Si", "Si", "Si", "Si", "Si", "Ge", "Ge", "Ge", "Ge", "Ge", "Si", "Si", "Si", "Si", "Si", "Ge", "Ge", "Ge", "Ge", "Ge", "Si", "Si", "Si", "Si", "Si", "Ge", "Ge", "Ge", "Ge", "Ge", "Si", "La", "Si", "Si", "Si", "Si", "Ge", "Ge", "Ge", "Ge", "Ge", "La", "La", "La", "La", "Zn", "Zn", "Zn", "Zn", "Zn", "Zn", "Zn", "Zn", "Zn", "Zn", "Zn", "Zn", "Zn", "Zn", "Zn", "Zn", "La", "La", "La", "La", "Zn", "Zn", "Zn", "Zn", "Zn", "Zn", "Zn", "Zn", "Zn", "Zn", "Zn", "Zn", "Zn", "Zn", "Zn", "Zn", "La", "La", "La", "La", "Zn", "Zn", "Zn", "Zn"], "cartesian_positions_angstrom": [[-6.156, 3.881, -15.925], [-1.243, 8.721, -15.893], [2.463, 6.794, -15.867], [-4.302, 7.715, -15.901], [-3.227, 4.684, -15.859], [-0.222, 5.762, -15.795], [-2.277, 1.841, -15.791], [0.692, 2.83, -15.836], [-3.328, 9.766, -14.782], [-1.242, 3.774, -14.478], [-5.161, 5.756, -14.603], [0.634, 7.756, -14.401], [-2.263, 6.776, -13.432], [-4.345, 2.803, -13.38], [-0.272, 0.822, -13.203], [1.673, 4.738, -13.284], [-3.251, 9.532, -12.363], [-1.092, 3.955, -12.06], [0.575, 7.996, -11.979], [-5.103, 5.684, -12.109], [-3.164, 4.504, -11.002], [0.104, 5.921, -10.702], [-3.889, 10.717, -10.345], [-3.862, 2.113, -10.365], [-0.153, 1.526, -10.336], [-3.914, 7.646, -10.04], [-5.974, 5.785, -9.097], [1.986, 5.982, -9.126], [-1.831, 5.646, -9.246], [-1.972, 9.98, -9.044], [-2.001, 1.896, -8.901], [1.909, 3.923, -7.687], [-1.946, 7.83, -7.709], [-5.845, 3.983, -7.539], [1.913, 7.798, -7.558], [-1.899, 3.884, -7.604], [-0.04, 7.825, -6.226], [-3.873, 3.935, -6.22], [-3.934, 7.834, -6.291], [-0.004, -0.004, -6.221], [0.021, 3.931, -6.225], [-3.921, 1.96, -4.852], [-3.921, 5.881, -4.852], [-3.921, 9.802, -4.852], [0.0, 1.96, -4.852], [0.0, 5.881, -4.852], [1.96, 5.881, -3.465], [-1.96, 1.96, -3.465], [-1.96, 5.881, -3.465], [-1.96, 9.802, -3.465], [-5.881, 5.881, -3.465], [1.96, 7.841, -2.079], [-1.96, 3.921, -2.079], [-1.96, 7.841, -2.079], [-5.881, 3.921, -2.079], [1.96, 3.921, -2.079], [-3.921, 7.841, -0.693], [0.0, 0.0, -0.693], [0.0, 3.921, -0.693], [0.0, 7.841, -0.693], [-3.921, 3.921, -0.693], [-3.921, 9.802, 0.693], [0.0, 1.96, 0.693], [0.0, 5.881, 0.693], [-3.921, 1.96, 0.693], [-3.921, 5.881, 0.693], [-1.96, 5.881, 2.079], [-1.96, 9.802, 2.079], [-5.881, 5.881, 2.079], [1.96, 5.881, 2.079], [-1.96, 1.96, 2.079], [-1.96, 7.841, 3.465], [-5.881, 3.921, 3.465], [1.96, 3.921, 3.465], [1.96, 7.841, 3.465], [-1.96, 3.921, 3.465], [0.0, 3.921, 4.852], [0.0, 7.841, 4.852], [-3.921, 3.921, 4.852], [-3.921, 7.841, 4.852], [0.0, 0.0, 4.852], [0.014, 5.88, 6.282], [-3.936, 1.954, 6.201], [-3.914, 5.897, 6.238], [-3.993, 9.787, 6.229], [0.079, 1.962, 6.202], [-1.911, 1.926, 7.461], [-2.023, 9.796, 7.528], [-1.976, 5.897, 7.641], [-5.831, 5.887, 7.653], [1.96, 5.868, 7.759], [-1.886, 3.771, 8.904], [-5.962, 3.874, 8.91], [-1.959, 7.988, 9.054], [2.014, 8.002, 9.07], [-5.773, 7.657, 9.3], [-3.944, 3.347, 10.022], [-0.105, 5.739, 10.193], [0.054, 8.794, 10.43], [0.076, 0.205, 10.472], [-3.745, 7.842, 10.669], [0.552, 2.546, 11.13], [-3.387, 5.239, 11.346], [-3.434, 9.904, 11.997], [-1.271, 3.763, 12.309], [0.441, 7.657, 12.514], [-5.502, 5.838, 12.69], [-4.363, 2.882, 13.244], [-0.599, 0.862, 13.515], [1.487, 4.856, 13.571], [-2.453, 6.852, 13.589], [-3.462, 9.798, 14.509], [-1.459, 3.884, 14.721], [0.417, 7.884, 14.97], [-5.391, 5.858, 15.103], [-1.635, 8.941, 16.046], [-6.409, 3.728, 16.045], [2.524, 6.772, 16.048], [-3.357, 4.76, 16.055], [-4.331, 7.998, 16.07], [-2.448, 2.044, 16.096], [-0.515, 5.772, 16.093], [0.361, 2.911, 16.107], [-2.459, 6.84, 17.328], [-0.507, 0.906, 17.361], [1.472, 4.856, 17.365], [-4.426, 2.912, 17.424], [-5.386, 5.853, 18.493], [0.483, 7.812, 18.487], [-3.461, 9.779, 18.749], [-1.48, 3.895, 18.66], [-2.457, 6.848, 19.819], [-0.495, 0.955, 19.836], [1.45, 4.866, 19.848], [-4.424, 2.92, 19.888], [-6.349, 3.962, 21.158], [-0.48, 5.932, 21.153], [-4.447, 7.728, 21.147], [-2.505, 1.849, 21.152], [-3.483, 4.911, 21.148], [2.352, 6.884, 21.151], [0.547, 2.866, 21.145], [-1.389, 8.75, 21.159], [-1.474, 3.882, 22.376], [-3.432, 9.772, 22.373], [-5.399, 5.842, 22.521], [0.474, 7.805, 22.588], [-4.434, 2.918, 23.792], [1.497, 4.868, 23.688], [-2.464, 6.836, 23.715], [-0.514, 0.955, 23.686], [-1.453, 3.868, 24.868], [-3.458, 9.76, 24.875], [-5.42, 5.868, 24.966], [0.506, 7.758, 25.041]]}}, {"contact_face": "(111)", "contact_strains_percent": [2.1, -6.6], "area_angstrom2": 92.2, "formula": "Ge48La17Si48Zn48", "electron_barrier_eV": 0.48, "hole_barrier_eV": 0.55, "interface_energy_J_per_m2": 0.41, "rough_electron_barriers_at_the_semiconductors_upper_and_lower_faces_from_the_field_in_its_middle_eV": [0.34, 0.62], "k_mesh": [4, 4, 1], "largest_force_eV_per_angstrom": 0.037, "relaxation_settled": true, "thickest_mixed_layer_angstrom": 2.8, "contact_atoms": 65, "contact_atoms_over_3.6_angstrom_from_the_semiconductors": 37, "structure_from_the_learned_potential": {"lattice_angstrom": [[3.921, 7.841, 0.0], [-7.841, 7.841, 0.0], [-2.579, 0.523, 35.71]], "species": ["Zn", "Zn", "Zn", "Zn", "Zn", "Zn", "Zn", "Zn", "Zn", "Zn", "Zn", "Zn", "Zn", "Zn", "Zn", "Zn", "La", "La", "La", "La", "Ge", "Ge", "Zn", "Ge", "Ge", "Ge", "Ge", "Si", "Si", "Si", "Si", "Si", "Si", "Ge", "Ge", "Ge", "Ge", "Ge", "Ge", "Si", "Si", "Si", "Si", "Si", "Si", "Ge", "Ge", "Ge", "Ge", "Ge", "Ge", "Si", "Si", "Si", "Si", "Si", "Si", "Ge", "Ge", "Ge", "Ge", "Ge", "Ge", "Si", "Si", "Si", "Si", "Si", "Si", "Ge", "Ge", "Ge", "Ge", "Ge", "Ge", "Si", "Si", "Si", "Si", "Si", "Si", "Ge", "Ge", "Ge", "Ge", "Ge", "Ge", "Si", "Si", "Si", "Si", "Si", "Si", "Ge", "Ge", "Ge", "Ge", "Ge", "Ge", "Si", "Si", "Si", "Si", "Si", "Si", "Ge", "Ge", "Ge", "Ge", "Ge", "Ge", "La", "Si", "Si", "Si", "Si", "Si", "La", "La", "La", "La", "Si", "Zn", "Zn", "Zn", "Zn", "Zn", "Zn", "Zn", "Zn", "Zn", "Zn", "Zn", "Zn", "Zn", "Zn", "Zn", "La", "La", "La", "La", "Zn", "Zn", "Zn", "Zn", "Zn", "Zn", "Zn", "Zn", "Zn", "Zn", "Zn", "Zn", "Zn", "Zn", "Zn", "Zn", "La", "La", "La", "La"], "cartesian_positions_angstrom": [[2.836, 7.42, -14.863], [-2.962, 7.448, -14.614], [0.806, 3.589, -14.919], [-1.095, 11.338, -14.772], [-3.142, 9.878, -14.484], [-1.099, 2.016, -14.362], [-5.031, 5.925, -14.379], [0.827, 5.961, -14.226], [-5.109, 10.789, -13.502], [0.835, 10.816, -13.324], [-3.052, 14.677, -13.272], [-1.235, 9.223, -13.145], [-1.071, 6.808, -12.948], [-3.161, 5.445, -12.856], [-5.0, 13.193, -12.897], [-6.978, 9.272, -12.91], [1.733, 8.133, -11.891], [-0.334, 4.013, -11.789], [-2.207, 11.814, -11.722], [-4.204, 8.288, -11.683], [-5.234, 11.356, -11.086], [0.653, 10.789, -10.748], [-1.144, 8.966, -10.66], [-3.881, 14.228, -10.534], [-3.765, 5.446, -10.361], [0.525, 1.238, -10.394], [-0.239, 6.632, -10.325], [1.903, 5.981, -9.195], [-1.588, 2.044, -9.138], [-1.947, 13.734, -9.077], [-2.776, 9.708, -9.008], [-5.32, 9.757, -8.971], [-1.964, 5.904, -8.884], [-2.06, 11.712, -7.734], [1.956, 7.894, -7.704], [2.005, 3.97, -7.719], [-2.062, 7.892, -7.552], [-1.846, 3.9, -7.59], [-5.837, 7.822, -7.571], [-0.018, 0.004, -6.268], [0.09, 3.916, -6.231], [-0.006, 7.877, -6.282], [-3.938, 3.886, -6.326], [-3.949, 7.821, -6.149], [-3.935, 11.791, -6.247], [0.0, 1.96, -4.852], [0.0, 5.881, -4.852], [0.0, 9.802, -4.852], [-3.921, 5.881, -4.852], [-3.921, 9.802, -4.852], [-3.921, 13.722, -4.852], [-1.96, 13.722, -3.465], [-5.881, 9.802, -3.465], [1.96, 5.881, -3.465], [1.96, 9.802, -3.465], [-1.96, 5.881, -3.465], [-1.96, 9.802, -3.465], [-5.881, 7.841, -2.079], [1.96, 3.921, -2.079], [1.96, 7.841, -2.079], [-1.96, 3.921, -2.079], [-1.96, 7.841, -2.079], [-1.96, 11.762, -2.079], [-3.921, 3.921, -0.693], [-3.921, 7.841, -0.693], [-3.921, 11.762, -0.693], [0.0, 0.0, -0.693], [0.0, 3.921, -0.693], [0.0, 7.841, -0.693], [-3.921, 5.881, 0.693], [-3.921, 9.802, 0.693], [-3.921, 13.722, 0.693], [0.0, 1.96, 0.693], [0.0, 5.881, 0.693], [0.0, 9.802, 0.693], [1.96, 9.802, 2.079], [-1.96, 5.881, 2.079], [-1.96, 9.802, 2.079], [-5.881, 5.881, 2.079], [-5.881, 9.802, 2.079], [1.96, 5.881, 2.079], [-1.96, 3.921, 3.465], [-1.96, 7.841, 3.465], [-1.96, 11.762, 3.465], [-5.881, 7.841, 3.465], [1.96, 3.921, 3.465], [1.96, 7.841, 3.465], [0.0, 0.0, 4.852], [0.0, 3.921, 4.852], [0.0, 7.841, 4.852], [-3.921, 3.921, 4.852], [-3.921, 7.841, 4.852], [-3.921, 11.762, 4.852], [-0.002, 2.001, 6.294], [-0.051, 5.843, 6.32], [-0.024, 9.789, 6.13], [-3.928, 5.926, 6.255], [-3.938, 9.785, 6.284], [-3.875, 13.706, 6.188], [-1.888, 9.792, 7.56], [1.831, 9.855, 7.587], [2.039, 5.806, 7.566], [-5.888, 5.933, 7.65], [-5.871, 9.818, 7.788], [-2.071, 5.85, 7.794], [2.304, 7.778, 8.838], [-1.516, 11.751, 8.876], [-1.622, 7.925, 9.036], [-6.3, 7.791, 9.144], [-5.389, 11.876, 9.18], [-2.871, 3.972, 9.185], [-0.372, 2.486, 9.899], [0.513, 7.5, 10.378], [-3.154, 11.293, 10.626], [-3.095, 8.908, 10.73], [0.904, 5.172, 10.786], [-4.841, 7.367, 11.104], [-1.919, 6.21, 11.694], [-3.987, 14.345, 11.627], [-0.131, 10.337, 11.792], [-5.704, 10.319, 12.022], [-1.008, 1.288, 12.766], [-4.914, 5.404, 12.679], [0.869, 7.657, 12.94], [-2.923, 9.083, 13.151], [-2.874, 11.659, 13.14], [1.024, 5.187, 13.182], [-0.994, 3.613, 13.328], [-5.078, 7.717, 13.558], [-3.134, 4.504, 14.154], [-4.794, 12.355, 14.412], [-7.145, 8.568, 14.495], [-0.955, 8.358, 14.356], [2.656, 6.937, 14.616], [-3.093, 6.906, 14.836], [-1.156, 10.792, 14.848], [0.955, 3.177, 14.924], [1.703, 9.716, 15.805], [-4.178, 9.672, 15.891], [-0.331, 5.804, 15.886], [-2.283, 13.641, 15.824], [-3.392, 4.653, 16.671], [-5.309, 12.393, 16.871], [-1.325, 8.602, 16.832], [-7.191, 8.554, 17.02], [2.536, 7.012, 17.176], [-3.276, 7.009, 17.415], [-1.41, 11.02, 17.367], [0.462, 3.14, 17.365], [0.563, 7.882, 18.322], [-5.292, 7.884, 18.514], [-3.419, 11.858, 18.421], [-1.588, 4.015, 18.279], [0.457, 10.293, 18.849], [-5.428, 10.326, 18.75], [-3.451, 14.295, 18.802], [-1.407, 6.377, 18.984], [-4.552, 5.231, 19.898], [1.431, 5.249, 19.819], [-2.536, 9.142, 19.821], [-0.615, 1.326, 19.912]]}, "structure_relaxed_in_r2scan": {"lattice_angstrom": [[3.921, 7.841, 0.0], [-7.841, 7.841, 0.0], [-2.657, 0.482, 35.86]], "species": ["Zn", "Zn", "Zn", "Zn", "Zn", "Zn", "Zn", "Zn", "Zn", "Zn", "Zn", "Zn", "Zn", "Zn", "Zn", "Zn", "La", "La", "La", "La", "Ge", "Ge", "Zn", "Ge", "Ge", "Ge", "Ge", "Si", "Si", "Si", "Si", "Si", "Si", "Ge", "Ge", "Ge", "Ge", "Ge", "Ge", "Si", "Si", "Si", "Si", "Si", "Si", "Ge", "Ge", "Ge", "Ge", "Ge", "Ge", "Si", "Si", "Si", "Si", "Si", "Si", "Ge", "Ge", "Ge", "Ge", "Ge", "Ge", "Si", "Si", "Si", "Si", "Si", "Si", "Ge", "Ge", "Ge", "Ge", "Ge", "Ge", "Si", "Si", "Si", "Si", "Si", "Si", "Ge", "Ge", "Ge", "Ge", "Ge", "Ge", "Si", "Si", "Si", "Si", "Si", "Si", "Ge", "Ge", "Ge", "Ge", "Ge", "Ge", "Si", "Si", "Si", "Si", "Si", "Si", "Ge", "Ge", "Ge", "Ge", "Ge", "Ge", "La", "Si", "Si", "Si", "Si", "Si", "La", "La", "La", "La", "Si", "Zn", "Zn", "Zn", "Zn", "Zn", "Zn", "Zn", "Zn", "Zn", "Zn", "Zn", "Zn", "Zn", "Zn", "Zn", "La", "La", "La", "La", "Zn", "Zn", "Zn", "Zn", "Zn", "Zn", "Zn", "Zn", "Zn", "Zn", "Zn", "Zn", "Zn", "Zn", "Zn", "Zn", "La", "La", "La", "La"], "cartesian_positions_angstrom": [[2.856, 7.42, -14.904], [-2.902, 7.513, -14.811], [0.894, 3.721, -14.94], [-1.001, 11.428, -14.77], [-3.066, 9.95, -14.523], [-1.024, 2.054, -14.436], [-4.992, 6.05, -14.439], [0.797, 6.093, -14.266], [-5.065, 10.768, -13.53], [0.902, 10.811, -13.334], [-3.055, 14.667, -13.347], [-1.223, 9.21, -13.14], [-1.103, 6.791, -12.948], [-3.172, 5.453, -12.898], [-5.017, 13.184, -12.99], [-6.964, 9.246, -12.873], [1.734, 8.159, -11.925], [-0.246, 4.018, -11.75], [-2.176, 11.853, -11.782], [-4.143, 8.31, -11.711], [-5.109, 11.351, -11.133], [0.687, 10.829, -10.753], [-1.104, 9.019, -10.617], [-3.9, 14.24, -10.464], [-3.77, 5.474, -10.362], [0.444, 1.168, -10.347], [-0.241, 6.65, -10.321], [1.89, 5.932, -9.162], [-1.63, 2.017, -9.105], [-1.954, 13.717, -9.027], [-2.796, 9.698, -8.986], [-5.35, 9.762, -8.988], [-1.967, 5.921, -8.873], [-2.074, 11.688, -7.707], [1.932, 7.864, -7.687], [1.986, 3.94, -7.694], [-2.067, 7.896, -7.536], [-1.859, 3.903, -7.593], [-5.827, 7.832, -7.571], [-0.019, 0.004, -6.265], [0.068, 3.914, -6.217], [-0.019, 7.869, -6.262], [-3.941, 3.884, -6.314], [-3.952, 7.82, -6.134], [-3.945, 11.787, -6.227], [0.0, 1.96, -4.852], [0.0, 5.881, -4.852], [0.0, 9.802, -4.852], [-3.921, 5.881, -4.852], [-3.921, 9.802, -4.852], [-3.921, 13.722, -4.852], [-1.96, 13.722, -3.465], [-5.881, 9.802, -3.465], [1.96, 5.881, -3.465], [1.96, 9.802, -3.465], [-1.96, 5.881, -3.465], [-1.96, 9.802, -3.465], [-5.881, 7.841, -2.079], [1.96, 3.921, -2.079], [1.96, 7.841, -2.079], [-1.96, 3.921, -2.079], [-1.96, 7.841, -2.079], [-1.96, 11.762, -2.079], [-3.921, 3.921, -0.693], [-3.921, 7.841, -0.693], [-3.921, 11.762, -0.693], [0.0, 0.0, -0.693], [0.0, 3.921, -0.693], [0.0, 7.841, -0.693], [-3.921, 5.881, 0.693], [-3.921, 9.802, 0.693], [-3.921, 13.722, 0.693], [0.0, 1.96, 0.693], [0.0, 5.881, 0.693], [0.0, 9.802, 0.693], [1.96, 9.802, 2.079], [-1.96, 5.881, 2.079], [-1.96, 9.802, 2.079], [-5.881, 5.881, 2.079], [-5.881, 9.802, 2.079], [1.96, 5.881, 2.079], [-1.96, 3.921, 3.465], [-1.96, 7.841, 3.465], [-1.96, 11.762, 3.465], [-5.881, 7.841, 3.465], [1.96, 3.921, 3.465], [1.96, 7.841, 3.465], [0.0, 0.0, 4.852], [0.0, 3.921, 4.852], [0.0, 7.841, 4.852], [-3.921, 3.921, 4.852], [-3.921, 7.841, 4.852], [-3.921, 11.762, 4.852], [-0.0, 1.995, 6.29], [-0.052, 5.838, 6.31], [-0.02, 9.795, 6.123], [-3.95, 5.92, 6.241], [-3.92, 9.79, 6.269], [-3.882, 13.714, 6.19], [-1.878, 9.79, 7.548], [1.826, 9.823, 7.574], [2.025, 5.859, 7.551], [-5.896, 5.968, 7.653], [-5.832, 9.794, 7.76], [-2.078, 5.843, 7.739], [2.27, 7.79, 8.874], [-1.503, 11.762, 8.849], [-1.616, 7.892, 8.993], [-6.168, 7.814, 9.214], [-5.422, 11.888, 9.111], [-2.839, 3.95, 9.149], [-0.333, 2.426, 9.877], [0.473, 7.496, 10.378], [-3.206, 11.277, 10.545], [-3.028, 8.904, 10.699], [0.932, 5.168, 10.762], [-4.728, 7.362, 11.153], [-1.875, 6.192, 11.696], [-3.959, 14.303, 11.548], [-0.134, 10.328, 11.778], [-5.753, 10.307, 12.047], [-1.03, 1.294, 12.696], [-4.859, 5.42, 12.83], [0.888, 7.689, 12.988], [-2.952, 9.038, 13.121], [-2.847, 11.632, 13.072], [1.061, 5.215, 13.182], [-0.9, 3.581, 13.398], [-5.181, 7.761, 13.557], [-3.046, 4.422, 14.175], [-4.748, 12.274, 14.381], [-7.252, 8.592, 14.504], [-0.995, 8.393, 14.395], [2.621, 6.826, 14.703], [-3.169, 6.857, 14.73], [-1.153, 10.847, 14.881], [1.01, 3.193, 14.992], [1.717, 9.673, 15.828], [-4.11, 9.636, 15.902], [-0.425, 5.83, 15.932], [-2.325, 13.696, 15.879], [-3.442, 4.605, 16.693], [-5.344, 12.407, 16.817], [-1.249, 8.664, 16.926], [-7.171, 8.624, 17.108], [2.556, 7.02, 17.299], [-3.193, 6.993, 17.396], [-1.51, 11.073, 17.414], [0.433, 3.209, 17.418], [0.562, 7.86, 18.433], [-5.217, 7.816, 18.462], [-3.52, 11.891, 18.488], [-1.641, 4.03, 18.34], [0.376, 10.295, 18.839], [-5.505, 10.238, 18.812], [-3.412, 14.363, 18.922], [-1.439, 6.384, 19.115], [-4.571, 5.207, 19.983], [1.463, 5.226, 19.865], [-2.577, 9.202, 19.907], [-0.749, 1.38, 20.013]]}}, {"contact_face": "(110)", "contact_strains_percent": [3.4, 2.8], "area_angstrom2": 76.9, "formula": "Ge44La17Si40Zn51", "electron_barrier_eV": 0.49, "hole_barrier_eV": 0.54, "interface_energy_J_per_m2": 0.36, "rough_electron_barriers_at_the_semiconductors_upper_and_lower_faces_from_the_field_in_its_middle_eV": [0.43, 0.56], "k_mesh": [4, 4, 1], "largest_force_eV_per_angstrom": 0.09, "relaxation_settled": true, "thickest_mixed_layer_angstrom": 2.6, "contact_atoms": 68, "contact_atoms_over_3.6_angstrom_from_the_semiconductors": 46, "structure_from_the_learned_potential": {"lattice_angstrom": [[3.921, 7.841, 0.0], [-7.841, 3.921, 0.0], [1.664, 0.711, 41.332]], "species": ["Zn", "Zn", "Zn", "Zn", "Zn", "Zn", "La", "La", "Zn", "Zn", "Zn", "Zn", "La", "La", "Zn", "Zn", "Zn", "Ge", "Zn", "La", "Ge", "Ge", "La", "Ge", "Ge", "Si", "Si", "Si", "Si", "Si", "Ge", "Ge", "Ge", "Ge", "Ge", "Si", "Si", "Si", "Si", "Si", "Ge", "Ge", "Ge", "Ge", "Ge", "Si", "Si", "Si", "Si", "Si", "Ge", "Ge", "Ge", "Ge", "Ge", "Si", "Si", "Si", "Si", "Si", "Ge", "Ge", "Ge", "Ge", "Ge", "Si", "Si", "Si", "Si", "Si", "Ge", "Ge", "Ge", "Ge", "Ge", "Si", "Si", "Si", "Si", "Si", "Ge", "Ge", "Ge", "Ge", "Ge", "Si", "Si", "Si", "Si", "Si", "Ge", "Ge", "Ge", "Ge", "Ge", "Si", "Si", "Si", "La", "Si", "Si", "Ge", "Ge", "Ge", "Zn", "La", "Zn", "Ge", "La", "Zn", "Zn", "Zn", "Zn", "Zn", "Zn", "La", "Zn", "La", "Zn", "Zn", "Zn", "Zn", "Zn", "Zn", "La", "La", "Zn", "Zn", "Zn", "Zn", "Zn", "Zn", "Zn", "Zn", "Zn", "Zn", "Zn", "Zn", "La", "La", "Zn", "Zn", "Zn", "Zn", "La", "La", "Zn", "Zn", "Zn", "Zn", "Zn", "Zn"], "cartesian_positions_angstrom": [[2.871, 7.459, -16.134], [-3.103, 5.537, -15.958], [0.504, 1.605, -15.694], [-0.626, 4.9, -15.608], [-1.544, 7.565, -15.638], [-2.553, 10.655, -15.627], [-3.05, 2.265, -15.455], [-4.981, 8.136, -15.309], [0.829, 6.853, -14.84], [-5.087, 4.697, -14.575], [0.114, 3.268, -13.804], [-2.1, 9.128, -13.67], [3.561, 7.788, -13.072], [-2.099, 5.937, -12.846], [1.24, 5.394, -12.836], [0.24, 8.332, -12.855], [-5.609, 6.254, -12.713], [-2.005, 2.754, -12.711], [-4.192, 8.5, -12.185], [-4.514, 3.052, -11.169], [0.202, 6.763, -10.743], [-4.079, 6.21, -10.589], [-0.021, 3.683, -10.452], [-3.791, 10.096, -10.226], [0.158, 0.875, -10.288], [-1.926, 6.02, -9.333], [-2.174, 1.834, -9.23], [1.93, 6.022, -9.077], [-5.804, 5.74, -8.978], [-1.832, 9.738, -8.828], [-1.929, 3.91, -7.82], [1.896, 3.935, -7.687], [-1.973, 7.743, -7.609], [1.905, 7.898, -7.587], [-5.804, 3.864, -7.482], [-0.035, 7.826, -6.211], [-3.803, 3.928, -6.238], [-3.96, 7.827, -6.276], [-0.018, 0.016, -6.234], [-0.046, 3.93, -6.28], [-3.921, 1.96, -4.852], [-3.921, 5.881, -4.852], [-3.921, 9.802, -4.852], [0.0, 1.96, -4.852], [0.0, 5.881, -4.852], [1.96, 5.881, -3.465], [-1.96, 1.96, -3.465], [-1.96, 5.881, -3.465], [-1.96, 9.802, -3.465], [-5.881, 5.881, -3.465], [1.96, 7.841, -2.079], [-1.96, 3.921, -2.079], [-1.96, 7.841, -2.079], [-5.881, 3.921, -2.079], [1.96, 3.921, -2.079], [-3.921, 7.841, -0.693], [0.0, 0.0, -0.693], [0.0, 3.921, -0.693], [0.0, 7.841, -0.693], [-3.921, 3.921, -0.693], [-3.921, 9.802, 0.693], [0.0, 1.96, 0.693], [0.0, 5.881, 0.693], [-3.921, 1.96, 0.693], [-3.921, 5.881, 0.693], [-1.96, 5.881, 2.079], [-1.96, 9.802, 2.079], [-5.881, 5.881, 2.079], [1.96, 5.881, 2.079], [-1.96, 1.96, 2.079], [-1.96, 7.841, 3.465], [-5.881, 3.921, 3.465], [1.96, 3.921, 3.465], [1.96, 7.841, 3.465], [-1.96, 3.921, 3.465], [0.0, 3.921, 4.852], [0.0, 7.841, 4.852], [-3.921, 3.921, 4.852], [-3.921, 7.841, 4.852], [0.0, 0.0, 4.852], [0.102, 5.878, 6.233], [-3.978, 1.942, 6.235], [-3.889, 5.892, 6.245], [-3.955, 9.8, 6.301], [-0.044, 1.962, 6.208], [-5.918, 5.926, 7.55], [-1.837, 5.875, 7.584], [-2.019, 1.865, 7.587], [-1.988, 9.816, 7.685], [1.953, 5.815, 7.816], [-1.92, 3.821, 8.908], [-5.883, 4.021, 8.956], [-1.926, 7.837, 9.056], [-5.924, 7.676, 9.199], [1.971, 7.862, 9.168], [-3.845, 4.593, 10.146], [-3.843, 7.142, 10.373], [0.115, 0.365, 10.501], [-0.307, 5.563, 10.657], [-0.061, 2.684, 10.648], [-0.023, 8.435, 10.572], [-4.059, 2.706, 11.684], [-3.652, 8.534, 12.38], [-1.573, 3.076, 12.636], [-2.671, 10.933, 12.586], [2.019, 7.638, 12.908], [0.756, 1.982, 13.111], [-1.332, 7.534, 13.264], [-3.816, 5.381, 13.233], [-0.337, 5.117, 13.639], [1.976, 4.228, 13.524], [-4.245, 1.98, 14.102], [-7.043, 4.161, 14.906], [-1.53, 6.184, 15.487], [-5.962, 6.497, 15.559], [-3.327, 8.838, 15.537], [1.087, 5.443, 15.725], [-1.498, 2.854, 15.768], [0.216, 8.042, 15.775], [-4.803, 3.563, 15.877], [2.637, 7.465, 16.167], [-3.687, 5.691, 16.517], [-0.734, 9.571, 17.569], [1.05, 3.79, 17.644], [-6.726, 4.493, 18.162], [-0.957, 6.377, 18.393], [-2.298, 0.855, 18.222], [-4.412, 7.173, 18.374], [2.526, 5.876, 18.18], [-3.366, 3.863, 18.253], [-2.858, 9.11, 18.758], [-1.026, 3.035, 18.885], [1.547, 7.139, 20.201], [-4.28, 5.33, 20.109], [-0.852, 1.331, 20.722], [-2.9, 7.465, 20.741], [-3.85, 10.342, 20.717], [-1.949, 4.472, 20.739], [1.456, 3.941, 20.848], [-4.303, 1.976, 20.757], [-0.565, 6.534, 21.514], [-6.32, 4.549, 21.416], [-3.694, 8.768, 22.735], [-1.658, 2.846, 22.619], [2.163, 7.409, 23.252], [-3.684, 5.468, 23.253], [-1.369, 7.963, 23.436], [0.666, 2.046, 23.358], [-0.329, 4.931, 23.468], [-6.154, 2.914, 23.357], [-5.753, 8.066, 23.958], [-3.756, 2.166, 23.851]]}, "structure_relaxed_in_r2scan": {"lattice_angstrom": [[3.921, 7.841, 0.0], [-7.841, 3.921, 0.0], [1.68, 0.707, 41.47]], "species": ["Zn", "Zn", "Zn", "Zn", "Zn", "Zn", "La", "La", "Zn", "Zn", "Zn", "Zn", "La", "La", "Zn", "Zn", "Zn", "Ge", "Zn", "La", "Ge", "Ge", "La", "Ge", "Ge", "Si", "Si", "Si", "Si", "Si", "Ge", "Ge", "Ge", "Ge", "Ge", "Si", "Si", "Si", "Si", "Si", "Ge", "Ge", "Ge", "Ge", "Ge", "Si", "Si", "Si", "Si", "Si", "Ge", "Ge", "Ge", "Ge", "Ge", "Si", "Si", "Si", "Si", "Si", "Ge", "Ge", "Ge", "Ge", "Ge", "Si", "Si", "Si", "Si", "Si", "Ge", "Ge", "Ge", "Ge", "Ge", "Si", "Si", "Si", "Si", "Si", "Ge", "Ge", "Ge", "Ge", "Ge", "Si", "Si", "Si", "Si", "Si", "Ge", "Ge", "Ge", "Ge", "Ge", "Si", "Si", "Si", "La", "Si", "Si", "Ge", "Ge", "Ge", "Zn", "La", "Zn", "Ge", "La", "Zn", "Zn", "Zn", "Zn", "Zn", "Zn", "La", "Zn", "La", "Zn", "Zn", "Zn", "Zn", "Zn", "Zn", "La", "La", "Zn", "Zn", "Zn", "Zn", "Zn", "Zn", "Zn", "Zn", "Zn", "Zn", "Zn", "Zn", "La", "La", "Zn", "Zn", "Zn", "Zn", "La", "La", "Zn", "Zn", "Zn", "Zn", "Zn", "Zn"], "cartesian_positions_angstrom": [[2.855, 7.45, -16.161], [-3.08, 5.537, -16.014], [0.423, 1.628, -15.739], [-0.607, 4.868, -15.633], [-1.534, 7.531, -15.666], [-2.564, 10.684, -15.626], [-3.123, 2.244, -15.457], [-4.983, 8.145, -15.318], [0.828, 6.826, -14.86], [-5.13, 4.778, -14.677], [0.108, 3.263, -13.802], [-2.103, 9.113, -13.692], [3.575, 7.776, -13.06], [-2.12, 5.902, -12.881], [1.205, 5.376, -12.812], [0.248, 8.304, -12.851], [-5.536, 6.243, -12.686], [-1.99, 2.72, -12.732], [-4.155, 8.51, -12.146], [-4.529, 3.045, -11.238], [0.186, 6.674, -10.729], [-4.029, 6.174, -10.544], [-0.067, 3.637, -10.405], [-3.76, 10.086, -10.201], [0.15, 0.846, -10.253], [-1.926, 6.03, -9.268], [-2.27, 1.812, -9.22], [1.952, 6.011, -9.072], [-5.792, 5.744, -8.957], [-1.759, 9.757, -8.831], [-1.939, 3.888, -7.786], [1.906, 3.927, -7.682], [-1.963, 7.772, -7.6], [1.904, 7.889, -7.591], [-5.82, 3.859, -7.476], [-0.026, 7.826, -6.201], [-3.826, 3.927, -6.227], [-3.948, 7.831, -6.269], [-0.027, 0.017, -6.229], [-0.037, 3.933, -6.268], [-3.921, 1.96, -4.852], [-3.921, 5.881, -4.852], [-3.921, 9.802, -4.852], [0.0, 1.96, -4.852], [0.0, 5.881, -4.852], [1.96, 5.881, -3.465], [-1.96, 1.96, -3.465], [-1.96, 5.881, -3.465], [-1.96, 9.802, -3.465], [-5.881, 5.881, -3.465], [1.96, 7.841, -2.079], [-1.96, 3.921, -2.079], [-1.96, 7.841, -2.079], [-5.881, 3.921, -2.079], [1.96, 3.921, -2.079], [-3.921, 7.841, -0.693], [0.0, 0.0, -0.693], [0.0, 3.921, -0.693], [0.0, 7.841, -0.693], [-3.921, 3.921, -0.693], [-3.921, 9.802, 0.693], [0.0, 1.96, 0.693], [0.0, 5.881, 0.693], [-3.921, 1.96, 0.693], [-3.921, 5.881, 0.693], [-1.96, 5.881, 2.079], [-1.96, 9.802, 2.079], [-5.881, 5.881, 2.079], [1.96, 5.881, 2.079], [-1.96, 1.96, 2.079], [-1.96, 7.841, 3.465], [-5.881, 3.921, 3.465], [1.96, 3.921, 3.465], [1.96, 7.841, 3.465], [-1.96, 3.921, 3.465], [0.0, 3.921, 4.852], [0.0, 7.841, 4.852], [-3.921, 3.921, 4.852], [-3.921, 7.841, 4.852], [0.0, 0.0, 4.852], [0.086, 5.881, 6.224], [-3.962, 1.946, 6.231], [-3.905, 5.898, 6.238], [-3.942, 9.801, 6.276], [-0.034, 1.97, 6.192], [-5.925, 5.936, 7.539], [-1.864, 5.882, 7.554], [-1.995, 1.904, 7.566], [-1.978, 9.814, 7.657], [1.97, 5.824, 7.751], [-1.921, 3.864, 8.887], [-5.91, 4.019, 8.926], [-1.907, 7.836, 9.037], [-5.906, 7.704, 9.158], [1.992, 7.88, 9.098], [-3.87, 4.637, 10.07], [-3.843, 7.174, 10.347], [0.104, 0.334, 10.472], [-0.265, 5.532, 10.649], [-0.02, 2.654, 10.712], [0.023, 8.432, 10.51], [-4.14, 2.724, 11.567], [-3.72, 8.519, 12.387], [-1.658, 2.992, 12.598], [-2.674, 10.904, 12.595], [2.012, 7.502, 12.934], [0.733, 1.93, 13.123], [-1.363, 7.506, 13.277], [-3.8, 5.34, 13.209], [-0.422, 5.062, 13.624], [1.92, 4.162, 13.533], [-4.16, 1.995, 14.026], [-7.094, 4.145, 14.944], [-1.507, 6.205, 15.493], [-5.917, 6.429, 15.565], [-3.335, 8.824, 15.555], [1.044, 5.441, 15.708], [-1.49, 2.846, 15.767], [0.183, 8.1, 15.795], [-4.818, 3.519, 15.841], [2.57, 7.449, 16.191], [-3.636, 5.624, 16.486], [-0.763, 9.61, 17.621], [1.099, 3.792, 17.633], [-6.736, 4.486, 18.149], [-0.937, 6.379, 18.42], [-2.326, 0.906, 18.262], [-4.387, 7.098, 18.364], [2.553, 5.853, 18.226], [-3.348, 3.861, 18.288], [-2.868, 9.066, 18.816], [-0.976, 3.036, 18.889], [1.586, 7.157, 20.216], [-4.292, 5.321, 20.173], [-0.863, 1.361, 20.759], [-2.9, 7.415, 20.79], [-3.842, 10.356, 20.746], [-1.964, 4.423, 20.739], [1.458, 3.929, 20.924], [-4.312, 1.946, 20.853], [-0.561, 6.485, 21.573], [-6.347, 4.547, 21.477], [-3.69, 8.761, 22.781], [-1.659, 2.853, 22.697], [2.168, 7.391, 23.313], [-3.663, 5.451, 23.312], [-1.367, 7.951, 23.504], [0.651, 2.046, 23.467], [-0.298, 4.91, 23.562], [-6.169, 2.921, 23.449], [-5.748, 8.052, 24.029], [-3.798, 2.162, 23.964]]}}], "notes_on_the_results": {"notes": ["in all of its cells the two crystals have mixed, so the interface isn't abrupt: the barrier there is that of the mixed layer found, and not of the contact's own crystal and face, and the interface energy includes the heat of that reaction, as far as this thin cell and short search let it go", "the search could add or remove atoms at the chemical potentials given, as if from a reservoir, and the interface energy includes what that gained; had the two crystals been their only source, with pure elements left over, the same cells would give 0.81 J/m², or less if those elements reacted in turn"]}, "run_times": ["structure search with the learned potential PET-MAD, 3 runs (152 to 161 atoms): 797 to 878 s each on 16 vCPUs (AMD EPYC).", "r²SCAN relaxation in our DFT code, 3 runs (152 to 161 atoms): 125 to 186 s each on 16 vCPUs (AMD EPYC).", "r²SCAN single point in our DFT code (155 atoms): 648 s on 60 vCPUs (Intel Xeon).", "r²SCAN single point in our DFT code, 2 runs (152 to 161 atoms): 151 to 197 s each on 60 vCPUs (AMD EPYC)."]}